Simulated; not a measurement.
{"step": "CH3CH* → CH3* + CH*", "face": "Al₃Ta(110)", "about": "Part of a network of reactions for the thermal atomic layer deposition of Al3Ta on itself. The slab was cut from the crystal at rev-vdW-DF2's lattice (a = 3.846, c = 8.550 Å), and is 8.1 Å thick, with its lowest 57% of atoms held and Al outermost. In rev-vdW-DF2 it had the lowest surface energy of 23 endings of 9 low-index faces that aren't polar, each in its smallest cell, at chemical potentials midway between those of the film's equilibria with its two neighbouring solids. In rev-vdW-DF2's tests of this slab with Cl, CO and an adatom, a finer k-mesh than the energies' moved an energy of adsorption by up to 0.01 eV (0.7%), a wider cell (where the site was the same) by 0.01 eV (0.6%), and more held layers by 0.04 eV (2.3%), where the percentages are of those energies' mean size.", "method": "Plane-wave PAW DFT in our DFT code. rev-vdW-DF2 made the structures and vibrations, from starts that learned potentials proposed, and r²SCAN+rVV10, optB88-vdW and RPBE are single points on those structures. optB88-vdW is close kin to rev-vdW-DF2, so their agreement shows little, and RPBE has no dispersion, so it binds large fragments too weakly. A star marks what is adsorbed. Each fragment is alone in its cell on a clean face, where a film that grows is crowded and rough. Energies are electronic, with no zero-point energy unless they say so. The slab is Al66Ta18, with its lowest 48 atoms held, in a cell of 1.40 nm² by 25 Å, with a dipole correction. Its k-mesh is 2×2 shifted for structures and 3×3 for energies, which are extrapolated from a Gaussian smearing of 0.2 eV. Each energy had a search for lower electronic states. rev-vdW-DF2's also tested for a magnet, and the other methods have spin only where it found one. Wavenumbers are with the slab held still, so by the reduced mass the stretch of a bond to one of its atoms is too low, by up to about half where that atom is much the lighter. Reactants and products are each at their lowest found, and apart, from runs that aren't among those timed here. Atoms count as bonded within 1.22 times the sum of their covalent radii plus 0.1 Å, and hollows of different stacking aren't told apart.", "search": "The learned potential PET-MAD began 18 scans and 40 guesses with the bonds half made, and refined the lowest, which it also tried at 24 other places. Another learned potential climbed from 32 copies of the lowest tops. DFT tried 1 of the lowest paths, and a lower one may exist. Moves between sites and conformers are taken to be faster than the step. One calculator jumped between all these structures, which is the likely cause of any warning on its trajectory's energy.", "known_errors": ["Against 15 barriers of small molecules on Ru, Rh, Ir and NiAl, derived from measurements (three are those of functionals that match molecular beams, one of them RPBE), the mean absolute error was 0.41 eV (46% of the mean size) in rev-vdW-DF2, 0.50 (55%) in r²SCAN+rVV10, 0.35 (39%) in optB88-vdW and 0.16 (18%) in RPBE. On average rev-vdW-DF2 put the 7 from the gas 0.56 eV (77%) too low, the 5 splittings on the surface 0.29 eV (31%) too low and the 3 recombinations 0.28 eV (22%) too high. In rev-vdW-DF2, 29 differences between them of over 0.2 eV (0.87 on average) were 58% off, and 86% had the right sign. So rev-vdW-DF2 missed our pass mark (0.2 eV and 25%, with differences under 50% off and 85% right in sign). RPBE met it. Trends between faces are barely tested. No measured case had a halogen, a precursor or a large ligand, or was on Mo or a silicide.", "A random 162 steps were searched again on PET-MAD alone, about three times as hard and from another seed. In rev-vdW-DF2 its top was over 0.1 eV lower (about 14% of a typical barrier) in 24, and that much higher in 11. Only 10 of the lower ones were converged saddles that lead to the products, and those were at most 0.5 eV lower.", "As a test of the program alone, VASP made r²SCAN+rVV10 single points on the same structures for 1099 steps of smaller fragments without spin. Its barriers differed from our DFT code's by a mean 0.004 eV (0.6% of their mean size), and by at most 0.03."], "outcome": "The top is a saddle that was converged on DFT's forces, with a negative curvature along its mode. DFT relaxations from its two sides gave the structures before and after it. Those could stop at 0.05 eV/Å, so either may be a shelf and no true minimum.", "top_above_the_reactants_eV": {"rev-vdW-DF2": 1.43, "r²SCAN+rVV10": 1.42, "optB88-vdW": 1.45, "RPBE": 1.57, "range": "0.15 eV, 10% of their mean size (0.03 eV without RPBE)"}, "reaction_energy_eV": {"rev-vdW-DF2": 0.22, "r²SCAN+rVV10": 0.24, "optB88-vdW": 0.17, "RPBE": 0.28, "range": "0.11 eV, 48% of their mean size (0.07 eV without RPBE)", "signs": "agree"}, "rates": {"about": "By transition-state theory, at kT/h over the highest in free energy of the top and the two sides, with no tunnelling, diffusion or count of equivalent paths. Where two fragments meet, a constant is per site, and is to be multiplied by both coverages. The adsorbate's atoms vibrate harmonically on a rigid slab, with imaginary modes and those under 50 cm⁻¹ raised to that, which understates the entropy of what is loosely bound.", "°C": [200, 300, 400], "forward": {"rev-vdW-DF2_zero_point_change_to_the_top_eV": -0.08, "rev-vdW-DF2_prefactor_over_the_top_at_300_°C_per_s": "7.3e+12", "log10_rate_constant_per_s": {"rev-vdW-DF2": [-1.6, 1.0, 2.8], "r²SCAN+rVV10": [-1.5, 1.1, 2.9], "optB88-vdW": [-1.8, 0.8, 2.7], "RPBE": [-3.1, -0.2, 1.8], "range": [1.6, 1.3, 1.1], "range_without_RPBE": [0.3, 0.3, 0.2]}}, "backward": {"rev-vdW-DF2_zero_point_change_to_the_top_eV": 0.02, "rev-vdW-DF2_prefactor_over_the_top_at_300_°C_per_s": "1.1e+12", "log10_rate_constant_per_s": {"rev-vdW-DF2": [-1.1, 1.2, 2.8], "r²SCAN+rVV10": [-0.8, 1.5, 3.0], "optB88-vdW": [-1.8, 0.6, 2.3], "RPBE": [-2.0, 0.5, 2.2], "range": [1.2, 1.0, 0.8], "range_without_RPBE": [1.0, 0.9, 0.7]}}}, "in_rev-vdW-DF2": {"apart": {"CH3CH*": "C to 2 Al", "CH3*": "C to 1 Al", "CH*": "C to 2 Al and 1 Ta"}, "along_the_path": {"before": {"eV_against_the_top_on_the_structures_mesh": -1.1, "parting_C1–C3_Å": 1.54, "bonded": "C to 2 Al and 1 Ta; H to 1 Ta"}, "top": {"eV_against_the_top_on_the_structures_mesh": 0.0, "parting_C1–C3_Å": 2.17, "bonded": "C to 2 Al and 1 Ta; C to 1 Al"}, "after": {"eV_against_the_top_on_the_structures_mesh": -0.98, "parting_C1–C3_Å": 3.35, "bonded": "C to 2 Al and 1 Ta; C to 1 Al"}}, "at_the_top": {"bonds_to_the_slab_Å": {"C1–Al(s)": [1.93, 2.06], "C1–Ta(s)": [2.3], "C3–Al(s)": [2.16]}, "own_bonds_Å": {"C1–H2": 1.09, "C3–H4": 1.09, "C3–H5": 1.1, "C3–H6": 1.1}, "bader_charge_e": -1.74, "bader_charges_e": {"C1": -1.45, "H2": 0.05, "C3": -0.42, "H4": 0.03, "H5": 0.02, "H6": 0.02}, "work_function_eV": {"clean": 4.01, "with_it": 3.85}, "d_band_centre_of_the_bonded_atoms_when_clean_eV": 0.47, "largest_move_of_a_slab_atom_Å": 0.27, "wavenumbers_cm-1": "461i 83 163 221 338 451 523 638 694 743 973 1123 1369 1413 2908 3020 3086 3100", "structure_Å": "C1 0.00 0.00 0.83; H2 -0.20 0.66 1.68; C3 1.39 -0.88 2.25; H4 0.51 -0.96 2.90; H5 2.05 -0.06 2.56; H6 1.92 -1.85 2.28; Ta(s) 0.22 1.10 -1.18; Al(s) 1.63 -1.03 0.11; Al(s) -1.35 -1.18 0.11"}}, "run_times": ["a search for a fragment's poses with the learned potential PET-MAD (90 atoms): 315 s on 16 vCPUs (Intel Xeon).", "a search for a step's saddles with the learned potential PET-MAD (90 atoms): 773 s on 16 vCPUs (Intel Xeon).", "rev-vdW-DF2 search for a saddle and its ends in our DFT code, with the learned potential PET-MAD choosing the steps (90 atoms): 760 s on 16 vCPUs (AMD EPYC).", "rev-vdW-DF2 relaxation of a slab in our DFT code (84 atoms): 35 s on 16 vCPUs (AMD EPYC).", "rev-vdW-DF2 single point on a slab in our DFT code, with a search for lower electronic states, 3 runs (84 to 90 atoms): 18 to 333 s each on 16 vCPUs (AMD EPYC, Intel Xeon).", "r²SCAN+rVV10 single point on a slab in our DFT code, with a search for lower electronic states, 2 runs (84 to 90 atoms): 126 to 406 s each on 16 vCPUs (AMD EPYC, Intel Xeon).", "optB88-vdW single point on a slab in our DFT code, with a search for lower electronic states, 2 runs (84 to 90 atoms): 29 to 113 s each on 16 vCPUs (AMD EPYC, Intel Xeon).", "RPBE single point on a slab in our DFT code, with a search for lower electronic states, 2 runs (84 to 90 atoms): 28 to 111 s each on 16 vCPUs (AMD EPYC, Intel Xeon).", "searches for saddles and their ends with a learned potential, and not DFT (90 atoms): 30 s on one shared H100.", "rev-vdW-DF2 force constants of an adsorbate by finite differences in our DFT code (90 atoms): 636 s on 16 vCPUs (AMD EPYC)."]}